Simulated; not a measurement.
{"formula": "AgRuTeO6", "space_group": "P-31c", "property": "band gap and magnetic moments under pressure", "method": {"name": "r²SCAN, from cells of slightly less and more volume with the shape and atoms relaxed, at 0 K", "program": "dft", "known_error": "In our tests of r²SCAN on nine mostly stiff crystals without moments, the gap's dE/d ln V was on average 1.0 eV from the measured one and its dE/dP 7 meV per GPa, though a soft crystal's error per GPa can be many times that, and those tests say nothing of a magnet's slopes."}, "notes": ["The slopes leave out spin–orbit coupling, which can change them.", "The remaining notes are on the crystal's structure and ground state.", "The magnetic orders were compared without spin–orbit coupling, which is strong on Ru, and can change which is lowest.", "r²SCAN can choose the wrong magnetic order, or give one to a crystal that really has none."], "caution": "The crystal's structure or ground state is in some doubt; see the notes after the results.", "structure": {"cell": {"a": 5.192, "c": 10.003}, "sites": [["Ag", "2b", 0, 0, 0], ["Ru", "2c", "1/3", "2/3", 0.25], ["Te", "2d", "2/3", "1/3", 0.25], ["O", "12i", -0.0016, 0.372, 0.1432]], "relaxed_in": "r²SCAN", "starting_structure": "a calculated one from the Alexandria database"}, "values": {"gap_slope_with_pressure_meV_per_GPa": -49.8, "gap_slope_with_log_volume_eV": 3.15, "least_direct_gap_slope_with_log_volume_eV": 3.19, "log_moment_slope_with_log_volume": 0.52, "hydrostatic_bulk_modulus_GPa": 63.3}, "ground_state": {"method": "r²SCAN", "program": "dft", "energy_above_hull_meV_per_atom": 0, "band_gap_eV": 0.23, "band_gap_with_spin_orbit_eV": 0.22, "magnetic_order": "antiferromagnetic"}, "notes_on_the_results": {"notes": ["With 1% less and more volume (steps of 0.01 in ln V), and the shape and atoms relaxed, in the same magnetic order, the pressure changes by +0.66 and −0.61 GPa, which is a bulk modulus of 63.3 GPa. Each 1% of volume changes a by 0.07% and c by 0.85%.", "The r²SCAN gap changes by −31 meV when squeezed and by +32 meV when stretched, so dE/d ln V is 3.15 eV and dE/dP is −49.8 meV per GPa.", "The least direct gap changes by −32 meV when squeezed and by +32 meV when stretched, so its dE/d ln V is 3.19 eV and its dE/dP is −50.4 meV per GPa.", "The integral of the spin density's size, which is 0.31 μB per atom, changes by −0.53% when squeezed and by +0.51% when stretched, so d ln m/d ln V is 0.52.", "The remaining notes are on the crystal's structure and ground state.", "A non-collinear magnetic order, of which none was calculated, is likely to be lower.", "In its magnetic order, a distortion shifts atoms by up to 0.02 Å, which is averaged out in the structure that is given.", "The ground state's band edges weren't searched for again with spin–orbit coupling, so its gap with that may be too wide.", "Without a U, the gap in r²SCAN of a compound with moments on an open d shell can be several times too narrow."]}, "run_times": {"this_property": ["r²SCAN relaxation in a fixed cell, 7 runs (36 atoms, 90 k-points, spin-polarised): from 32 s (1 step) to 2.2 min (6 steps) on 16 vCPUs (AMD EPYC), summing to 9.8 min.", "r²SCAN single point with band energies, 3 runs (36 atoms, 90 k-points, bands at 120 k-points, spin-polarised): 88 s to 2.4 min each on 16 vCPUs (AMD EPYC), summing to 5.9 min.", "Together these used 4.2 vCPU-hours."]}}